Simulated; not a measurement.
{"material": "Cmcm NbB(111) on P6₃mc MoN(10-11)", "family": "joints between two conductors", "design": {"substrate": "MoN", "film": "NbB", "fit": 1}, "method": "One abrupt interface between two stoichiometric slabs in vacuum, at 0 K, with the film strained to the substrate. Indices are on the axes of each space group's standard setting. Each crystal was relaxed beforehand in r²SCAN+rVV10 in VASP. The learned potential PET-MAD ranked its faces and endings, and with D3 chose the arrangement, and but for magnetic metals and some other magnets set the film's thinning and inner displacements and each slab's far face, which DFT holds as they are. r²SCAN+rVV10 in our DFT code (PAW, 480 eV, dipole correction) relaxed up to 6 Å on each side of the interface, and the same atoms of each slab alone, for up to three pairs of endings. The values are those of the pair with the highest work of separation less the cost of its two cuts, which is the potential's less what the bare slabs gain in DFT.", "check_against_measurements": {"summary": "The works were compared with published values for 30 pairs. The 6 pairs of solid elements, whose values rest on estimated surface energies, were 0.27 J/m² off (root mean square), but the 24 of a metal on a carbide, nitride or boride, mostly measured as liquid drops and then raised by 28% (the median by which the solid metals' calculated surface energies exceed their liquids' measured surface tensions), were 1.3 J/m² too high on average, and their differences hardly beat predicting none (1.15 against 1.26 J/m²). The work functions of 41 faces, nearly all of elements, were 0.31 eV off, and 0.11 eV too low on average. Works between other compounds, and the distance, are unchecked. About a fifth of the library was added after this comparison: most of its magnets, ordered alloys and semimetals, every crystal of over 24 atoms, and those with Pr, Nd or a noble gas.", "properties": {"work of separation": {"bar": "missed, with an error in a change of 1.18 J/m², against a bar of 0.45 and 1.44 for predicting no change", "least_change_taken_as_resolved": "1.45 J/m²"}, "contact potential": {"bar": "missed, with an error in a change of 0.41 eV, against a bar of 0.30 and 0.82 for predicting no change", "least_change_taken_as_resolved": "0.45 eV"}}}, "warnings": ["Nothing tests how far the two crystals would react in time, or whether this interface could be grown. Other faces, endings or oxygen contents can give very different values."], "substrate": {"formula": "MoN", "space_group": "P6_3mc", "lattice_lengths_A": [5.733, 5.733, 5.637], "face": "(10-11)", "cells_in_the_ending": 1, "outer_planes_before_relaxing": "N₂, Mo₄N at 0.5 Å, N at 0.7 Å, Mo₄N₂ at 2.1 Å", "on_the_relaxed_bare_face": "each element's outermost atom lies at a depth of 0.0 Å for N and 0.5 Å for Mo", "bare_work_function_eV": 3.85}, "film": {"formula": "NbB", "space_group": "Cmcm", "lattice_lengths_A": [3.292, 8.725, 3.164], "face": "(111)", "cells_in_the_ending": 1, "outer_planes_before_relaxing": "NbB, NbB at 0.7 Å, NbB at 2.3 Å, NbB at 3.0 Å", "on_the_relaxed_bare_face": "each element's outermost atom lies at a depth of 0.0 Å for B and 0.1 Å for Nb", "note": "The lattice lengths are the unstrained crystal's, and the bare levels the strained film's.", "bare_work_function_eV": 4.31}, "fit": "4 cells of NbB(111) on 2 of MoN(10-11), with [11-2] along [1-210], in 86.1 Å² and 224 atoms; the film is strained by +3.5% and +1.1% in the plane and −0.9% along its normal", "values": {"work_of_separation_J_per_m2": 4.71, "shortest_distance_across_A": 1.99, "contact_potential_eV": 0.46}, "standard_errors": {}, "definitions": {"work_of_separation_J_per_m2": "The energy to part the interface into two relaxed slabs, with the film still strained.", "shortest_distance_across_A": "The shortest distance between an atom of the substrate and one of the film.", "contact_potential_eV": "The film's work function less the substrate's, on the bare faces that join."}, "search": ["the learned potential PET-MAD, with D3's dispersion, relaxed 32 placings, and has a work of separation of 5.03 J/m² for this one", "MoN ends, before relaxing and in one cell of its face, in N₂, Mo₄N at 0.5 Å, N at 0.7 Å, Mo₄N₂ at 2.1 Å", "NbB ends, before relaxing and in one cell of its face, in NbB, NbB at 0.7 Å, NbB at 2.3 Å, NbB at 3.0 Å"], "other_endings": [], "bonding": "shortest distance across 1.99 Å (Nb–N, the film's atom first); contacts within 1.17 times their covalent radii and 0.7 Å of both atoms' shortest: Nb–N 9.3 per nm² at 1.99–2.73 Å, B–Mo 11.6 per nm² at 2.14–2.58 Å, Nb–Mo 4.6 per nm² at 2.81–2.90 Å", "structure": {"cell_A": [[5.733, 0.0, 0.0], [0.0, 15.024, 0.0], [0.0, 0.0, 40.32]], "symbols": "N N Mo Mo Mo Mo N N N N Mo Mo Mo Mo N N N N Mo Mo Mo Mo N N N N Mo Mo Mo Mo N N N N Mo Mo Mo Mo N N N N Mo Mo Mo Mo N N N N Mo Mo Mo Mo N N N N Mo Mo Mo Mo N N N N Mo Mo Mo Mo N N N N Mo Mo Mo Mo N N N N Mo Mo Mo Mo N N N N Mo Mo Mo Mo N N N N Mo Mo Mo Mo N N N N Mo Mo Mo Mo N N N N Mo Mo Mo Mo N N N N Mo Mo Mo Mo N N B Nb Nb B B Nb Nb B B Nb Nb B B Nb Nb B B Nb Nb B B Nb Nb B B Nb Nb B B Nb Nb B B Nb Nb B B Nb Nb B B Nb Nb B B Nb Nb B B Nb Nb B B Nb Nb B B Nb Nb B B Nb Nb B B Nb Nb B B Nb Nb B B Nb Nb B B Nb Nb B B Nb Nb B B Nb Nb B B Nb Nb B B Nb Nb B", "substrate_atoms": 128, "positions_from_the_learned_potential_A": [[4.3, 6.75, 6.8], [1.43, 6.75, 6.8], [2.86, 5.33, 7.23], [1.43, 1.41, 7.23], [4.31, 1.41, 7.24], [0.0, 5.32, 7.24], [4.3, 3.57, 7.29], [1.43, 3.57, 7.3], [2.86, 0.86, 8.67], [0.0, 0.84, 8.68], [5.73, 2.97, 8.74], [1.4, 6.71, 8.91], [4.34, 6.71, 8.91], [2.87, 2.97, 8.74], [2.87, 5.15, 9.25], [5.73, 5.11, 9.31], [4.3, 2.62, 10.43], [1.43, 2.66, 10.42], [2.81, 1.06, 10.88], [4.22, 4.77, 10.91], [1.51, 4.78, 10.91], [0.03, 1.07, 10.9], [1.43, 6.95, 11.1], [4.3, 6.91, 11.1], [5.73, 4.23, 12.32], [2.87, 4.1, 12.44], [2.87, 6.26, 12.56], [1.32, 2.55, 12.61], [4.42, 2.55, 12.61], [5.73, 6.33, 12.68], [2.87, 1.02, 12.94], [5.73, 0.89, 13.06], [1.43, 5.87, 14.18], [4.3, 5.87, 14.18], [5.73, 4.21, 14.54], [4.18, 0.53, 14.57], [1.55, 0.53, 14.57], [2.87, 4.33, 14.62], [1.43, 2.66, 14.81], [4.3, 2.66, 14.81], [2.85, 7.46, 16.03], [0.01, 7.36, 16.09], [2.81, 2.03, 16.3], [4.21, 5.81, 16.35], [1.52, 5.75, 16.31], [0.09, 2.07, 16.32], [0.0, 4.22, 16.73], [2.87, 4.15, 16.78], [1.42, 1.62, 17.97], [4.32, 1.71, 17.83], [2.97, 7.55, 18.22], [1.41, 3.78, 18.39], [4.36, 3.81, 18.41], [2.95, 0.1, 18.31], [4.33, 5.91, 18.54], [1.51, 5.95, 18.49], [2.83, 3.22, 19.91], [5.72, 3.28, 19.96], [0.09, 5.38, 19.93], [4.28, 1.56, 20.06], [1.26, 1.6, 20.24], [2.93, 5.41, 20.14], [5.71, 15.02, 20.16], [5.71, 7.49, 20.19], [1.43, 14.26, 6.8], [4.3, 14.26, 6.8], [5.73, 12.84, 7.23], [4.29, 8.92, 7.23], [1.44, 8.92, 7.24], [2.87, 12.83, 7.24], [1.43, 11.08, 7.29], [4.3, 11.08, 7.3], [5.73, 8.38, 8.67], [2.87, 8.35, 8.68], [2.86, 10.48, 8.74], [4.26, 14.22, 8.91], [1.47, 14.22, 8.91], [0.0, 10.49, 8.74], [0.0, 12.66, 9.25], [2.87, 12.62, 9.31], [1.43, 10.14, 10.43], [4.3, 10.18, 10.42], [5.68, 8.57, 10.88], [1.35, 12.28, 10.91], [4.38, 12.29, 10.91], [2.9, 8.58, 10.9], [4.3, 14.46, 11.1], [1.43, 14.42, 11.1], [2.87, 11.74, 12.32], [0.0, 11.61, 12.44], [5.73, 13.78, 12.56], [4.18, 10.06, 12.61], [1.55, 10.06, 12.61], [2.87, 13.84, 12.68], [0.0, 8.53, 12.94], [2.87, 8.4, 13.06], [4.3, 13.38, 14.18], [1.43, 13.38, 14.18], [2.87, 11.72, 14.54], [1.32, 8.04, 14.57], [4.42, 8.04, 14.57], [5.73, 11.84, 14.62], [4.3, 10.17, 14.81], [1.43, 10.17, 14.81], [0.02, 14.98, 15.98], [2.86, 14.88, 16.13], [0.07, 9.55, 16.3], [1.36, 13.27, 16.31], [4.41, 13.32, 16.35], [2.78, 9.56, 16.33], [2.87, 11.73, 16.72], [0.01, 11.66, 16.8], [4.29, 9.23, 17.82], [1.42, 9.13, 17.99], [5.61, 0.03, 18.13], [4.23, 11.32, 18.4], [1.54, 11.3, 18.39], [5.6, 7.59, 18.19], [1.51, 13.48, 18.49], [4.31, 13.42, 18.53], [5.71, 10.81, 19.89], [2.81, 10.69, 19.97], [2.93, 12.92, 20.14], [1.19, 9.13, 20.3], [4.27, 9.06, 20.05], [0.08, 12.89, 19.92], [2.77, 7.61, 20.27], [2.81, 0.06, 20.32], [1.31, 5.72, 33.52], [3.24, 4.2, 33.41], [0.41, 3.45, 32.93], [5.3, 5.8, 32.91], [2.27, 3.37, 31.44], [1.43, 5.7, 31.22], [4.27, 4.91, 30.82], [0.56, 3.49, 30.61], [0.41, 4.82, 29.24], [2.44, 3.39, 29.05], [5.28, 2.6, 28.61], [4.44, 4.94, 28.42], [1.44, 2.5, 27.06], [0.59, 4.84, 26.88], [3.44, 4.06, 26.42], [5.47, 2.65, 26.25], [5.32, 3.97, 24.84], [1.61, 2.54, 24.69], [1.56, 5.5, 24.23], [3.6, 4.09, 24.03], [0.66, 1.68, 22.69], [5.44, 3.97, 22.37], [5.44, 7.06, 22.13], [1.6, 5.41, 21.94], [1.31, 13.23, 33.52], [3.24, 11.71, 33.41], [0.41, 10.97, 32.93], [5.3, 13.31, 32.91], [2.27, 10.88, 31.44], [1.43, 13.21, 31.22], [4.27, 12.42, 30.82], [0.56, 11.0, 30.61], [0.41, 12.33, 29.24], [2.44, 10.9, 29.05], [5.28, 10.12, 28.61], [4.44, 12.45, 28.42], [1.44, 10.02, 27.06], [0.59, 12.35, 26.88], [3.44, 11.57, 26.42], [5.47, 10.16, 26.25], [5.33, 11.48, 24.84], [1.61, 10.05, 24.7], [1.56, 13.01, 24.23], [3.61, 11.61, 24.03], [0.67, 9.19, 22.71], [5.45, 11.46, 22.35], [5.45, 14.57, 22.1], [1.6, 12.92, 21.94], [4.17, 1.96, 33.52], [0.37, 0.45, 33.41], [3.28, 14.72, 32.93], [2.43, 2.05, 32.91], [5.14, 14.63, 31.44], [4.3, 1.95, 31.22], [1.4, 1.15, 30.82], [3.42, 14.76, 30.61], [3.28, 1.06, 29.24], [5.3, 14.66, 29.05], [2.42, 13.87, 28.61], [1.57, 1.19, 28.42], [4.31, 13.77, 27.06], [3.46, 1.09, 26.88], [0.57, 0.3, 26.43], [2.59, 13.9, 26.23], [2.46, 0.2, 24.88], [4.45, 13.79, 24.66], [4.45, 1.76, 24.31], [0.79, 0.34, 24.06], [3.39, 12.9, 22.62], [2.63, 0.22, 22.4], [2.63, 3.19, 22.06], [4.59, 1.74, 22.18], [4.17, 9.47, 33.52], [0.37, 7.96, 33.41], [3.28, 7.21, 32.93], [2.43, 9.56, 32.91], [5.14, 7.12, 31.44], [4.3, 9.46, 31.22], [1.4, 8.67, 30.82], [3.42, 7.25, 30.61], [3.28, 8.57, 29.24], [5.3, 7.15, 29.05], [2.42, 6.36, 28.61], [1.57, 8.7, 28.42], [4.31, 6.26, 27.06], [3.46, 8.6, 26.88], [0.57, 7.81, 26.43], [2.59, 6.39, 26.23], [2.46, 7.71, 24.88], [4.44, 6.28, 24.66], [4.45, 9.27, 24.3], [0.8, 7.84, 24.06], [3.39, 5.39, 22.6], [2.63, 7.73, 22.39], [2.62, 10.71, 22.09], [4.6, 9.25, 22.17]], "relaxed_positions_A": [[4.3, 6.75, 6.8], [1.43, 6.75, 6.8], [2.86, 5.33, 7.23], [1.43, 1.41, 7.23], [4.31, 1.41, 7.24], [0.0, 5.32, 7.24], [4.3, 3.57, 7.29], [1.43, 3.57, 7.3], [2.86, 0.86, 8.67], [0.0, 0.84, 8.68], [5.73, 2.97, 8.74], [1.4, 6.71, 8.91], [4.34, 6.71, 8.91], [2.87, 2.97, 8.74], [2.87, 5.15, 9.25], [5.73, 5.11, 9.31], [4.3, 2.62, 10.43], [1.43, 2.66, 10.42], [2.81, 1.06, 10.88], [4.22, 4.77, 10.91], [1.51, 4.78, 10.91], [0.03, 1.07, 10.9], [1.43, 6.95, 11.1], [4.3, 6.91, 11.1], [5.73, 4.23, 12.32], [2.87, 4.1, 12.44], [2.87, 6.26, 12.56], [1.32, 2.55, 12.61], [4.42, 2.55, 12.61], [5.73, 6.33, 12.68], [2.87, 1.02, 12.94], [5.73, 0.89, 13.06], [1.43, 5.87, 14.18], [4.3, 5.87, 14.18], [5.73, 4.21, 14.54], [4.18, 0.53, 14.57], [1.55, 0.53, 14.57], [2.87, 4.33, 14.62], [1.43, 2.66, 14.81], [4.3, 2.66, 14.81], [2.85, 7.47, 16.03], [0.01, 7.38, 16.12], [2.82, 2.03, 16.3], [4.18, 5.83, 16.36], [1.53, 5.77, 16.31], [0.06, 2.06, 16.32], [0.0, 4.25, 16.73], [2.87, 4.16, 16.77], [1.43, 1.62, 17.97], [4.32, 1.71, 17.83], [2.99, 7.54, 18.22], [1.46, 3.81, 18.39], [4.32, 3.82, 18.4], [2.98, 0.09, 18.29], [4.32, 5.93, 18.53], [1.5, 5.97, 18.5], [2.83, 3.22, 19.92], [5.72, 3.31, 19.92], [0.08, 5.36, 19.92], [4.32, 1.56, 20.07], [1.21, 1.63, 20.26], [2.88, 5.43, 20.12], [5.71, 15.0, 20.18], [5.69, 7.47, 20.22], [1.43, 14.26, 6.8], [4.3, 14.26, 6.8], [5.73, 12.84, 7.23], [4.29, 8.92, 7.23], [1.44, 8.92, 7.24], [2.87, 12.83, 7.24], [1.43, 11.08, 7.29], [4.3, 11.08, 7.3], [5.73, 8.38, 8.67], [2.87, 8.35, 8.68], [2.86, 10.48, 8.74], [4.26, 14.22, 8.91], [1.47, 14.22, 8.91], [0.0, 10.49, 8.74], [0.0, 12.66, 9.25], [2.87, 12.62, 9.31], [1.43, 10.14, 10.43], [4.3, 10.18, 10.42], [5.68, 8.57, 10.88], [1.35, 12.28, 10.91], [4.38, 12.29, 10.91], [2.9, 8.58, 10.9], [4.3, 14.46, 11.1], [1.43, 14.42, 11.1], [2.87, 11.74, 12.32], [0.0, 11.61, 12.44], [5.73, 13.78, 12.56], [4.18, 10.06, 12.61], [1.55, 10.06, 12.61], [2.87, 13.84, 12.68], [0.0, 8.53, 12.94], [2.87, 8.4, 13.06], [4.3, 13.38, 14.18], [1.43, 13.38, 14.18], [2.87, 11.72, 14.54], [1.32, 8.04, 14.57], [4.42, 8.04, 14.57], [5.73, 11.84, 14.62], [4.3, 10.17, 14.81], [1.43, 10.17, 14.81], [0.02, 14.99, 16.0], [2.86, 14.89, 16.14], [0.05, 9.56, 16.3], [1.34, 13.29, 16.31], [4.41, 13.34, 16.36], [2.81, 9.56, 16.32], [2.88, 11.75, 16.69], [0.01, 11.68, 16.81], [4.29, 9.23, 17.82], [1.43, 9.13, 17.96], [5.61, 0.02, 18.16], [4.21, 11.33, 18.39], [1.54, 11.33, 18.38], [5.6, 7.61, 18.22], [1.49, 13.49, 18.49], [4.29, 13.44, 18.52], [5.72, 10.83, 19.83], [2.81, 10.7, 19.97], [2.89, 12.94, 20.12], [1.18, 9.15, 20.28], [4.3, 9.07, 20.06], [0.08, 12.87, 19.93], [2.77, 7.66, 20.28], [2.8, 0.13, 20.32], [1.3, 5.75, 33.56], [3.23, 4.24, 33.45], [0.4, 3.49, 32.97], [5.3, 5.84, 32.96], [2.27, 3.41, 31.48], [1.43, 5.74, 31.26], [4.26, 4.95, 30.87], [0.55, 3.53, 30.65], [0.41, 4.85, 29.29], [2.43, 3.43, 29.1], [5.28, 2.64, 28.65], [4.43, 4.98, 28.46], [1.44, 2.54, 27.11], [0.59, 4.88, 26.92], [3.44, 4.1, 26.46], [5.48, 2.68, 26.28], [5.34, 4.0, 24.89], [1.62, 2.56, 24.73], [1.59, 5.53, 24.25], [3.63, 4.11, 24.08], [0.67, 1.7, 22.72], [5.47, 3.99, 22.45], [5.46, 7.06, 22.16], [1.64, 5.43, 21.95], [1.3, 13.27, 33.56], [3.23, 11.75, 33.45], [0.4, 11.0, 32.97], [5.3, 13.35, 32.96], [2.27, 10.92, 31.48], [1.43, 13.25, 31.26], [4.26, 12.46, 30.87], [0.55, 11.04, 30.65], [0.41, 12.37, 29.29], [2.43, 10.94, 29.1], [5.28, 10.15, 28.65], [4.43, 12.49, 28.46], [1.44, 10.05, 27.11], [0.59, 12.39, 26.92], [3.44, 11.61, 26.47], [5.48, 10.19, 26.28], [5.34, 11.51, 24.89], [1.62, 10.07, 24.74], [1.58, 13.04, 24.25], [3.63, 11.63, 24.08], [0.67, 9.21, 22.73], [5.47, 11.5, 22.47], [5.46, 14.58, 22.13], [1.62, 12.94, 21.95], [4.17, 2.0, 33.56], [0.37, 0.48, 33.45], [3.27, 14.76, 32.97], [2.43, 2.08, 32.96], [5.13, 14.67, 31.48], [4.3, 1.99, 31.26], [1.4, 1.19, 30.87], [3.42, 14.8, 30.65], [3.27, 1.1, 29.29], [5.3, 14.7, 29.1], [2.41, 13.91, 28.65], [1.57, 1.23, 28.46], [4.3, 13.81, 27.11], [3.46, 1.12, 26.92], [0.58, 0.33, 26.47], [2.59, 13.94, 26.27], [2.47, 0.22, 24.92], [4.46, 13.82, 24.7], [4.46, 1.78, 24.33], [0.8, 0.35, 24.1], [3.45, 12.92, 22.64], [2.64, 0.24, 22.41], [2.64, 3.21, 22.09], [4.58, 1.78, 22.18], [4.17, 9.51, 33.56], [0.37, 8.0, 33.45], [3.27, 7.25, 32.97], [2.43, 9.6, 32.96], [5.13, 7.16, 31.48], [4.3, 9.5, 31.26], [1.4, 8.7, 30.87], [3.42, 7.28, 30.65], [3.27, 8.61, 29.29], [5.3, 7.18, 29.1], [2.41, 6.4, 28.65], [1.57, 8.74, 28.46], [4.3, 6.3, 27.11], [3.46, 8.64, 26.92], [0.58, 7.84, 26.47], [2.59, 6.42, 26.27], [2.47, 7.73, 24.91], [4.46, 6.3, 24.7], [4.46, 9.29, 24.33], [0.8, 7.86, 24.1], [3.45, 5.41, 22.63], [2.65, 7.75, 22.4], [2.64, 10.73, 22.1], [4.61, 9.3, 22.17]], "largest_force_eV_per_A": 0.04}, "run_times": ["structure search with the learned potential PET-MAD and D3 (224 atoms): 424 s on 16 vCPUs (AMD EPYC).", "r²SCAN+rVV10 relaxation of a slab in our DFT code, 3 runs (96 to 224 atoms): 145 to 1,888 s each on 16 vCPUs (AMD EPYC, Intel Xeon).", "r²SCAN+rVV10 single point of a slab in our DFT code, 3 runs (96 to 224 atoms): 42 to 400 s each on 16 vCPUs (AMD EPYC, Intel Xeon)."]}